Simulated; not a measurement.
{"film": "Pt", "face": "Pt(111)", "precursor": "Pt(acac)2", "co_reactants": ["HCOOH"], "abbreviations": {"Hacac": "acetylacetone (enol), C5H8O2", "acac": "acetylacetonate, C5H7O2"}, "about": "A calculated cycle of thermal atomic layer deposition (ALD), in growth on one face of the film itself, so it says nothing of nucleation on another material. Its values are calculated, and use a measurement only where they say so. The precursor and the process may never have been tried, and volatility wasn't calculated. * marks an adsorbed species, (g) a gas and (s) a solid. Formulas show which atoms are joined, and no multiple bonds.", "caveat": "In rev-vdW-DF2's tests of this slab with Cl, CO and an adatom, a finer k-mesh than the energies' moved an energy of adsorption by up to 0.02 eV (1.5%), a wider cell (where the site was the same) by 0.03 eV (1.7%), and more held layers by 0.04 eV (2.7%), where the percentages are of those energies' mean size.", "series": ["Thermal ALD on Pt(111) with HCOOH, in which the metal's precursor changes", "Thermal ALD on Pt(111) from Pt(acac)2, in which the co-reactant changes", "Thermal ALD from Pt(acac)2 and HCOOH, in which the film or its face changes"], "conditions": "Pt(acac)2 at 10 Pa for 2 s, then HCOOH at 100 Pa for 10 s, each followed by 5 s in vacuum.", "method": {"slab": "The slab was cut from the crystal at rev-vdW-DF2's lattice (a = 3.954 Å), and is 6.8 Å thick, with its lowest 50% of atoms held.", "dft": "Plane-wave PAW DFT in our DFT code. Each adsorbed fragment and each step was calculated alone on a slab about 11 to 14 Å wide. Learned potentials proposed poses and paths, and rev-vdW-DF2 gave the structures and the adsorbates' harmonic vibrations. r²SCAN+rVV10, optB88-vdW and RPBE are single points on those. optB88-vdW is close kin to rev-vdW-DF2, so their agreement shows little. RPBE has no dispersion, and can leave a molecule unbound on those structures, which acts as a false barrier to its landing, so its kinetics means little for bulky precursors.", "network": "The steps were listed by rule: the loss of each ligand, the scissions of small fragments, chosen transfers of H and of ligands, and the ways to volatile products. A step outside that list may be faster. A metal complex or silane that any of our cycles doses is taken only in the pose in which it lands, even where a step makes it on the face. Some have a form that is lower by 0.2 to about 2 eV, so such a step can be far too slow. A larger ligand breaks down only by the one or two routes that a rough search with the learned potential PET-MAD found easiest, and takes H in one order. That choice matters: for one Ru precursor, adding other cycles' carbon fragments cut the growth 7 to 600 times, and the precursor's own deposition thousands of times.", "rates": "Harmonic transition-state theory, on the adsorbates' own modes less a saddle's lowest, with those under 50 cm⁻¹ raised to that, and ideal gases with their full entropy. There's no tunnelling, and equivalent paths count once. Diffusion and a molecule's landing in its adsorbed state are assumed to have no barrier. An atom joins or leaves a solid, with no barrier, as a bare adatom. On a flat face a lone one usually lies well above the solid, so the last ligand may leave more easily at a real step or island. A metal atom can also do so with one of the face's O, as at a kink, and in a further run with one halogen. Either can give etching, which may or may not be real. Where DFT's layers of a compound film's own elements, or of Al or Zn, gather into islands, atoms also pass straight between those and the solids, which can speed etching as well as growth, though a step's values are a lone adatom's. Other atoms first have to leave theirs.", "simulation": "Our own mean-field rate equations, with 15 sites a nm² and nothing fitted to measurements, ran from the clean face for up to 100 cycles. Residues can go on building up for thousands, so even a growth that isn't marked as still changing may later fall, or stop. By-products never return, one with a metal, Si or B but no C or H leaves no faster than its vapour pressure in that functional allows (where it isn't also a reactant, and the calculated solids and 100 Pa of O2 can make it up; RPBE's is often many powers of ten above the others', and can give false etching), and the face keeps its structure. In a cycle, residues stay on top and block the face, and a solid that their chemical potentials favour is only noted. The precursor was also run by itself, on the steps that all its cycles on this face share, and once more with its metal's carbides, nitrides, oxides and phosphides free to grow and one atomic layer of the film within reach. Any carbon of its own can also become graphite, with no barrier, in a third such run, and in no other. In those three its own O, and its N except on a nitride, are crowded as its other fragments are. No other solid has a surface of its own, so the model can miss the growth of an oxide that ends a real window. The cycles ended sooner only where they repeated exactly, or were very slow to integrate. Any others are marked as still changing if their deposit varied by over 5% plus 0.005 atoms a nm² in the last 30, unless they swing. A swing's mean can depend on the time steps. Bare foreign adatoms that are under 1e-20 a site name no solid, unless the face also holds islands of them, or bare carbon chains.", "crowding": "A fragment's binding weakens as in DFT's layers of it, or of one with the same two or more atoms other than H, and steeply beyond the densest, which a small cell can make too sharp for a large ligand. Any other, and NH3, is raised by the layer's spreading pressure times its van der Waals footprint, and if it's volatile by at most its binding. Any attraction in DFT's layers is left out, unless single atoms gather into islands. A gas with a calculated vapour pressure counts as volatile above 1e-4 Pa, a sharp switch that can itself start or stop the growth. Only this cycle's own layers lend their curves, so another cycle on this face may crowd the same fragment differently. A molecule that may lie on top of the layer takes almost no room, so one that evaporates slowly can pile up past a layer. A metal complex's saddle is raised as its reactants are, and any other by the mean of its two sides. There are no hydrogen bonds between unlike species, so NH3 and H2O are hindered too much. In 5678 of our rev-vdW-DF2 calculations of a fragment or a saddle in a layer of another, made after this rule was chosen, the mean rise was 0.52 eV, and 0.80 eV by this rule, whose mean error was 0.50 eV (77% of the rises' mean size). 40% of those layers were of O, CO, Cl or F, and 75% on pure metals. A full layer can jam, since a step's products need their whole size in it, which can give a false lack of growth. Growth can be very sensitive to those sizes: making one residue 7% smaller cut one cycle's a hundredfold, and giving fragments that differ only in H their own sizes, in place of one, moved some onsets by over 200 K, in several functionals alike. The model also assumes that H crowds only H, that bare metal atoms crowd only each other, that a co-reactant's own O, N, halogen, Si, B, Al or Zn species crowd only each other (but for O beside a halide or oxide precursor), and that all the rest crowd each other. In DFT's layers those groups do crowd each other. The assumption stands in for a real layer's defects and for reactions on top of it, so the groups' amounts can add up to more than a real face holds. One further run has a single group. Where a layer was calculated in two cells, and its lone fragment binds more strongly in the wider one than in the narrower, that gain is left out, as is any smaller repulsion."}, "checks_against_measurements": ["This model missed our pass mark against published processes (70% of each outcome right, and temperatures within 50 K, better than guessing their median and 75% in order). So did an earlier version, whose cases guided its changes. It ran at its own doses, on flat faces, and is fitted to no case, but wasn't built blind to any. Growth counted, self-limited or not, at any temperature that the paper tried, unless one foreign solid stayed favoured. The figures are rev-vdW-DF2's. Its new cases are too few for a pass. Of 6 processes that grew the metal, it grew it in 3, but all of those are just old cases with one more dose. In 6 that grew an oxide or a nitride, it grew no metal, but nothing else either. For 7 precursors, its temperatures of decomposition were a mean 219 K from the published ones (42% of the absolute temperature; +162 K with its sign), or 120 K (23%; +40 K) if their carbon can become graphite, against 85 K for guessing their median. Many of the published ones are only upper bounds, and one is disputed. On the old cases, which are no test of the changes, it grew the metal in 19 of the 24 that did (RPBE in 4, and rev-vdW-DF2 in 2 if every adsorbate crowds every other), and wrongly in 3 of the 11 that didn't. It was off by 78 K (16%; +58 K) in 18 lowest reported temperatures of growth, against 47 K for guessing, and by 267 K (50%; +255 K) in 8 of decomposition, or 126 K (24%; +37 K) with graphite, against 86 K. Temperatures outside 50 to 650 °C count as those ends, and without graphite 9 of the 15 precursors didn't decompose below 650 °C. Most of the processes that grew the metal burn the ligands of Ru, Rh or Ir, and none confirms the model's growth from a chloride, or of a silicide or an aluminide.", "The model also missed our pass mark on published processes for Co, Cu, Ni, Pt, W and four nitrides, with no silicide or aluminide among them. They were listed beforehand, but the model was then changed after runs on closely related cycles, and a few weren't calculated. In rev-vdW-DF2 it grew the metal in 13 of 15 that did (7 if every adsorbate crowds every other, and 4 in RPBE), though two of those were only a Cu precursor's own decomposition. The count stayed at 13 until more of nitrogen's steps were added, which made it 14, but that came after these results had been seen, so the gain is no test. It grew the metal in just 2 of 12 more that had been set aside as poorer tests. It grew a conducting nitride in 2 of 10 that did, and only from 450 °C. Of 28 that gave an oxide, another nitride or nothing, it wrongly grew the conductor in 11 (4 with that crowding), and nothing in 14. With O₂ or O₃ as the only co-reactant, all 12 processes of Co, Cu, Ni and W really gave oxides, but it gave the metal in 7. It was off by a mean 122 K (23% of the absolute temperature; +89 K with its sign) in 11 lowest reported temperatures of growth, most of all on the nitrides, against 79 K for guessing their median. In 11 temperatures of decomposition, many only bounds and none on Cu or Ni, it was off by 264 K (51%; +264 K), or 135 K (26%; +84 K) with graphite, against 66 K. Those figures count as 650 °C the 2 that didn't grow below that, and the 7 that didn't decompose (1 with graphite).", "Against the tabulated enthalpies of 26 whole reactions of 12 precursors (halides, carbonyls and RuO₄), for each molecule of precursor, the mean absolute error was 1.57 eV (47% of the mean size) in rev-vdW-DF2, 1.59 (47%) in r²SCAN+rVV10, 1.94 (57%) in optB88-vdW and 1.76 (52%) in RPBE. Every one was too far uphill in every method, so the methods' spread doesn't show this error. VASP repeated three of them in all but RPBE, and was a further 0.05 to 0.36 eV uphill (2% to 13% of the error). In rev-vdW-DF2, 93 differences between them of over 0.3 eV (5.1 on average) were 15% off, and 95% had the right sign. So rev-vdW-DF2 missed our pass mark (0.5 eV and 15%). For 3 that burn two precursors' ligands, the mean absolute error was 5.53 eV (8.9% of the mean size) in rev-vdW-DF2, 4.46 (7.1%) in r²SCAN+rVV10, 5.67 (9.1%) in optB88-vdW and 4.88 (7.8%) in RPBE. So rev-vdW-DF2 missed our pass mark (the same).", "Against 15 barriers of small molecules on Ru, Rh, Ir and NiAl, derived from measurements (three are those of functionals that match molecular beams, one of them RPBE), the mean absolute error was 0.41 eV (46% of the mean size) in rev-vdW-DF2, 0.50 (55%) in r²SCAN+rVV10, 0.35 (39%) in optB88-vdW and 0.16 (18%) in RPBE. On average rev-vdW-DF2 put the 7 from the gas 0.56 eV (77%) too low, the 5 splittings on the surface 0.29 eV (31%) too low and the 3 recombinations 0.28 eV (22%) too high. In rev-vdW-DF2, 29 differences between them of over 0.2 eV (0.87 on average) were 58% off, and 86% had the right sign. So rev-vdW-DF2 missed our pass mark (0.2 eV and 25%, with differences under 50% off and 85% right in sign). RPBE met it. Trends between faces are barely tested. No measured case had a halogen, a precursor or a large ligand, or was on Mo or a silicide.", "Against 9 binding energies of H, O and small molecules on Ru, Rh and Ir, derived from measurements, the mean absolute error was 0.33 eV (29% of the mean size) in rev-vdW-DF2, 0.49 (43%) in r²SCAN+rVV10, 0.33 (29%) in optB88-vdW and 0.29 (25%) in RPBE. In rev-vdW-DF2, all of them were too strong. RPBE's error is mostly that of NH₃ and two alkanes, which it binds too weakly or not at all. In rev-vdW-DF2, 7 differences between them of over 0.2 eV (0.61 on average) were 25% off, and 100% had the right sign. So rev-vdW-DF2 missed our pass mark (0.2 eV and 25%, with differences under 50% off and 85% right in sign). Trends between faces are barely tested. No measured case had a halogen, a precursor or a large ligand, or was on Mo or a compound."], "this_network": {"fragments": 53, "steps": {"with a saddle": 80, "with no saddle on their lowest proposed path": 2, "with an estimated top": 1, "left out for want of a value": 1}, "layers": 12, "left_out": ["CH3OH* → CH3* + OH*"]}, "how_steps_are_given": "Each functional's list is the reaction energy and the barrier (electronic, in eV), and log10 of the rate constant per second at 200, 300 and 400 °C. All are for the bare face, and count from reactants that lie apart, so crowding changes them. A rate is the constant times each reactant's coverage, and a landing's is for one site at its dose's pressure. The bonds and the prefactor are rev-vdW-DF2's, and the prefactor goes with the electronic barrier at 300 °C. The lists of fastest steps rank only scissions, chosen transfers and desorption, and not additions or most other reverse steps, which may be faster.", "cycle": {"simulation": "rev-vdW-DF2's at 375 °C", "outcome": "self-limited growth", "its last cycle's balance for each Pt atom, to two figures, without traces but with side reactions, which an endless supply of gas can make huge": "Pt(acac)2(g) + 22000 HCOOH(g) → Pt(s) + 0.46 Hacac(g) + 21000 CO2(g) + 0.27 C2H2(g) + 910 CO(g) + 21000 H2(g) + 900 H2O(g)", "route": "One closed route along that cycle's net flows, for one unit of Pt. Others run beside it, so its net reaction needn't be the balance.", "net": {"reaction": "Pt(acac)2(g) + 6 HCOOH(g) → Pt(s) + 16 CO(g) + 13 H2(g)", "electronic energy, and free energy at 200, 300 and 400 °C with each gas at 1 bar, in eV": {"rev-vdW-DF2": [19.97, 1.76, -1.3, -4.38], "r²SCAN+rVV10": [21.86, 3.66, 0.6, -2.48], "optB88-vdW": [18.76, 0.56, -2.51, -5.58], "RPBE": [16.92, -1.29, -4.35, -7.43]}, "agreement": "The functionals disagree on the sign at 300 °C, where they differ by up to 4.95 eV, or 226% of its mean size.", "by_other_methods": {"about": "Enthalpy at 298 K, partly from measurement. The gases and the solid's free atoms are in each method, in Gaussians, with rev-vdW-DF2's vibrations. The atoms condense by their elements' measured enthalpies of sublimation (CRC Handbook, 2000), and a compound forms from its elements in rev-vdW-DF2. It has no spin–orbit coupling, whose lowering of a heavy atom would put deposition further downhill. No rate or simulation uses it. Against the tabulated enthalpies of 12 reductions of gaseous halides and oxides by H₂, the mean absolute error was 0.46 eV (20% of the mean size) in ωB97M-V, 0.55 (23%) in ωB97M(2) and 0.35 (15%) in CCSD(T). So ωB97M-V missed our pass mark (0.5 eV and 15%). On the 26 reactions by which the slabs' methods were checked, the mean absolute error was 0.72 eV (21% of the mean size) in ωB97M-V, 0.85 (25%) in ωB97M(2) and 0.32 (9.4%) in CCSD(T). On the 3 that burn ligands, the mean absolute error was 1.68 eV (2.7% of the mean size) in ωB97M-V, 1.68 (2.7%) in ωB97M(2) and 0.32 (2.1%) in CCSD(T) (on the 1 that gave a value). No scored case had Rh or Ir.", "enthalpy_at_25_°C_eV": {"CCSD(T)": 11.02, "ωB97M-V": 12.12, "ωB97M(2)": 11.92}}}, "doses": [{"dose": "Pt(acac)2", "sum": "Pt(acac)2(g) → Pt(s) + 4 CO(g) + 7 H2(g) + 6 C*", "steps": [{"step": "Pt(acac)2(g) → Pt(acac)2*", "rev-vdW-DF2": [-2.47, 0.0, 3.6, 3.6, 3.5], "r²SCAN+rVV10": [-3.2, 0.0, 3.6, 3.6, 3.5], "optB88-vdW": [-2.62, 0.0, 3.6, 3.6, 3.5], "RPBE": [0.64, 0.64, -11.1, -9.8, -8.8]}, {"step": "Pt(acac)2* → Pt(CH3C(O)CHC(CH2)O)(acac)* + H*", "rev-vdW-DF2": [-0.35, 0.69, 6.0, 7.0, 7.7], "r²SCAN+rVV10": [-0.57, 0.59, 7.0, 7.9, 8.5], "optB88-vdW": [-0.18, 0.86, 4.1, 5.5, 6.5], "RPBE": [0.06, 1.07, 1.9, 3.7, 4.9], "bonds_at_the_saddle": "C–H 1.46 Å", "log10_prefactor": 13.1}, {"step": "Pt(CH3C(O)CHC(CH2)O)(acac)* → Pt(acac)* + CH3C(O)CHC(CH2)O*", "note": "Its top is the highest of several saddles.", "rev-vdW-DF2": [0.57, 1.1, 4.0, 6.0, 7.4], "r²SCAN+rVV10": [0.66, 1.15, 3.4, 5.5, 7.0], "optB88-vdW": [0.58, 1.09, 4.1, 6.1, 7.5], "RPBE": [-0.47, 0.61, 9.2, 10.3, 11.1], "bonds_at_the_saddle": "Pt–O 3.10 Å", "log10_prefactor": 15.7}, {"step": "Pt(acac)* → Pt(CH3C(O)CHC(CH2)O)* + H*", "rev-vdW-DF2": [-0.24, 0.79, 4.6, 5.8, 6.6], "r²SCAN+rVV10": [-0.56, 0.58, 6.8, 7.6, 8.1], "optB88-vdW": [-0.11, 0.93, 3.1, 4.6, 5.6], "RPBE": [0.76, 1.76, -5.8, -2.8, -0.7], "bonds_at_the_saddle": "C–H 1.45 Å", "log10_prefactor": 12.7}, {"step": "Pt(CH3C(O)CHC(CH2)O)* → Pt* + CH3C(O)CHC(CH2)O*", "rev-vdW-DF2": [0.56, 0.97, 3.5, 5.2, 6.5], "r²SCAN+rVV10": [0.46, 1.0, 3.2, 5.0, 6.3], "optB88-vdW": [0.63, 1.0, 3.1, 5.0, 6.3], "RPBE": [0.55, 0.95, 3.7, 5.4, 6.6], "bonds_at_the_saddle": "Pt–O 3.02 Å", "log10_prefactor": 13.8}, {"step": "CH3C(O)CHC(CH2)O* → CH2C(O)CHC(CH2)O* + H*", "times": "2", "rev-vdW-DF2": [-0.08, 0.82, 5.0, 6.2, 7.1], "r²SCAN+rVV10": [-0.27, 0.74, 5.9, 7.0, 7.8], "optB88-vdW": [0.04, 0.94, 3.7, 5.2, 6.2], "RPBE": [0.34, 1.2, 0.9, 2.9, 4.3], "bonds_at_the_saddle": "C–H 1.45 Å", "log10_prefactor": 13.4}, {"step": "CH2C(O)CHC(CH2)O* → CH2C(O)CHC(CH)O* + H*", "times": "2", "rev-vdW-DF2": [0.14, 0.85, 5.7, 7.0, 8.0], "r²SCAN+rVV10": [0.17, 0.95, 4.7, 6.2, 7.4], "optB88-vdW": [0.23, 0.93, 4.9, 6.4, 7.5], "RPBE": [-0.01, 0.68, 7.5, 8.6, 9.4], "bonds_at_the_saddle": "C–H 1.53 Å", "log10_prefactor": 14.6}, {"step": "CH2C(O)CHC(CH)O* → CH2C(O)CHCO* + CH*", "times": "2", "rev-vdW-DF2": [-0.7, 0.82, 5.0, 6.4, 7.4], "r²SCAN+rVV10": [-0.83, 0.81, 5.1, 6.5, 7.5], "optB88-vdW": [-0.67, 0.91, 4.1, 5.6, 6.8], "RPBE": [-0.7, 0.93, 3.8, 5.4, 6.5], "bonds_at_the_saddle": "C–C 1.84 Å", "log10_prefactor": 13.6}, {"step": "CH2C(O)CHCO* → CH2C(CH)O* + CO*", "times": "2", "rev-vdW-DF2": [-0.48, 0.91, 5.0, 6.7, 7.9], "r²SCAN+rVV10": [-0.47, 1.04, 3.7, 5.6, 6.9], "optB88-vdW": [-0.45, 0.88, 5.4, 7.0, 8.1], "RPBE": [-0.73, 0.64, 7.9, 9.1, 9.9], "bonds_at_the_saddle": "C–C 2.17 Å", "log10_prefactor": 14.7}, {"step": "CH2C(CH)O* → CH2C(C)O* + H*", "times": "2", "rev-vdW-DF2": [-0.04, 0.49, 9.2, 9.9, 10.4], "r²SCAN+rVV10": [-0.17, 0.42, 10.0, 10.6, 11.0], "optB88-vdW": [0.06, 0.59, 8.1, 9.0, 9.6], "RPBE": [0.03, 0.58, 8.2, 9.1, 9.7], "bonds_at_the_saddle": "C–H 1.48 Å", "log10_prefactor": 14.2}, {"step": "CH2C(C)O* → CH2CO* + C*", "times": "2", "rev-vdW-DF2": [-0.34, 0.68, 6.0, 7.3, 8.1], "r²SCAN+rVV10": [-0.52, 0.62, 6.6, 7.7, 8.5], "optB88-vdW": [-0.31, 0.73, 5.4, 6.7, 7.7], "RPBE": [-0.22, 0.82, 4.5, 6.0, 7.1], "bonds_at_the_saddle": "C–C 1.99 Å", "log10_prefactor": 13.2}, {"step": "CH2CO* → CHCO* + H*", "times": "2", "rev-vdW-DF2": [-0.06, 0.71, 6.5, 7.6, 8.4], "r²SCAN+rVV10": [-0.18, 0.64, 7.2, 8.2, 8.9], "optB88-vdW": [0.07, 0.83, 5.2, 6.5, 7.5], "RPBE": [0.08, 0.85, 5.0, 6.4, 7.4], "bonds_at_the_saddle": "C–H 1.49 Å", "log10_prefactor": 13.8}, {"step": "CHCO* → CO* + CH*", "times": "2", "rev-vdW-DF2": [-1.0, 0.75, 6.0, 7.4, 8.3], "r²SCAN+rVV10": [-1.16, 0.69, 6.7, 7.9, 8.8], "optB88-vdW": [-0.95, 0.79, 5.6, 7.0, 8.0], "RPBE": [-0.95, 0.76, 5.9, 7.3, 8.2], "bonds_at_the_saddle": "C–C 1.87 Å", "log10_prefactor": 13.9}, {"step": "CO* → CO(g)", "times": "4", "rev-vdW-DF2": [1.92, 1.92, -3.7, -0.2, 2.2], "r²SCAN+rVV10": [2.15, 2.15, -6.1, -2.2, 0.5], "optB88-vdW": [1.82, 1.82, -2.6, 0.7, 2.9], "RPBE": [1.41, 1.41, 1.8, 4.3, 6.0], "log10_prefactor": 16.7}, {"step": "CH* → C* + H*", "times": "4", "rev-vdW-DF2": [0.46, 1.2, 1.6, 3.6, 5.1], "r²SCAN+rVV10": [0.29, 1.1, 2.6, 4.5, 5.8], "optB88-vdW": [0.55, 1.3, 0.5, 2.8, 4.4], "RPBE": [0.61, 1.36, -0.1, 2.2, 3.9], "bonds_at_the_saddle": "C–H 1.54 Å", "log10_prefactor": 14.2}, {"step": "2 H* → H2*, with no saddle by assumption", "times": "7", "note": "Many starts of H2* fell apart as they relaxed on the learned potential PET-MAD, so the simulation lets it split and rejoin with no saddle, beside any path that has one. DFT didn't test that.", "reaction_energy_eV": {"rev-vdW-DF2": 0.86, "r²SCAN+rVV10": 1.13, "optB88-vdW": 0.69, "RPBE": 0.65}}, {"step": "H2* → H2(g)", "times": "7", "rev-vdW-DF2": [0.06, 0.06, 11.6, 11.6, 11.5], "r²SCAN+rVV10": [0.08, 0.08, 11.4, 11.4, 11.3], "optB88-vdW": [0.07, 0.07, 11.5, 11.5, 11.4], "RPBE": [-0.04, 0.0, 12.7, 12.4, 12.3], "log10_prefactor": 12.1}, {"step": "Pt* → Pt(s)", "reaction_energy_eV": {"rev-vdW-DF2": -1.16, "r²SCAN+rVV10": -1.13, "optB88-vdW": -1.11, "RPBE": -1.03}}]}, {"dose": "HCOOH", "sum": "6 HCOOH(g) + 6 C* → 12 CO(g) + 6 H2(g)", "steps": [{"step": "HCOOH(g) → HCOOH*", "times": "6", "rev-vdW-DF2": [-0.62, 0.0, 5.1, 5.0, 5.0], "r²SCAN+rVV10": [-0.82, 0.0, 5.1, 5.0, 5.0], "optB88-vdW": [-0.64, 0.0, 5.1, 5.0, 5.0], "RPBE": [0.04, 0.04, 0.9, 1.1, 1.3]}, {"step": "HCOOH* → COOH* + H*", "times": "6", "rev-vdW-DF2": [-0.46, 0.68, 6.8, 7.9, 8.7], "r²SCAN+rVV10": [-0.68, 0.68, 6.9, 8.0, 8.7], "optB88-vdW": [-0.34, 0.75, 6.2, 7.4, 8.2], "RPBE": [-0.26, 0.69, 6.8, 7.9, 8.7], "bonds_at_the_saddle": "C–H 1.34 Å", "log10_prefactor": 13.9}, {"step": "COOH* → CO* + OH*", "times": "6", "rev-vdW-DF2": [0.13, 0.58, 7.6, 8.6, 9.3], "r²SCAN+rVV10": [0.07, 0.63, 7.1, 8.2, 9.0], "optB88-vdW": [0.14, 0.54, 8.0, 8.9, 9.6], "RPBE": [0.21, 0.57, 7.7, 8.7, 9.5], "bonds_at_the_saddle": "C–O 1.86 Å", "log10_prefactor": 13.7}, {"step": "OH* + C* → COH*", "times": "6", "rev-vdW-DF2": [-1.29, 0.71, 5.7, 7.0, 7.9], "r²SCAN+rVV10": [-1.1, 0.84, 4.3, 5.8, 6.9], "optB88-vdW": [-1.31, 0.71, 5.7, 7.0, 8.0], "RPBE": [-1.55, 0.61, 6.8, 7.9, 8.7], "bonds_at_the_saddle": "C–O 2.21 Å", "log10_prefactor": 13.3}, {"step": "COH* → CO* + H*", "times": "6", "rev-vdW-DF2": [-0.48, 0.95, 4.2, 5.7, 6.8], "r²SCAN+rVV10": [-0.52, 1.0, 3.7, 5.3, 6.4], "optB88-vdW": [-0.47, 0.98, 3.9, 5.5, 6.6], "RPBE": [-0.48, 1.01, 3.6, 5.2, 6.4], "bonds_at_the_saddle": "O–H 1.31 Å", "log10_prefactor": 14.1}, {"step": "CO* → CO(g)", "times": "12", "values": "as above"}, {"step": "2 H* → H2*, with no saddle by assumption", "times": "6", "values": "as above"}, {"step": "H2* → H2(g)", "times": "6", "values": "as above"}]}]}, "competing_reactions": {"fastest_steps_of_each_reactant_and_ligand": {"Pt(acac)2*": [{"step": "Pt(acac)2* → Pt(CH3C(O)CHC(CH2)O)(acac)* + H*", "values": "as above"}, {"step": "Pt(acac)2* → Pt(acac)* + acac*", "note": "Its top is the highest of several saddles.", "rev-vdW-DF2": [0.47, 1.03, 4.3, 6.1, 7.5], "r²SCAN+rVV10": [0.54, 1.06, 3.9, 5.8, 7.2], "optB88-vdW": [0.58, 1.06, 4.0, 5.9, 7.3], "RPBE": [-0.31, 0.65, 8.4, 9.5, 10.3], "bonds_at_the_saddle": "Pt–O 3.32 Å", "log10_prefactor": 15.2}, {"step": "Pt(acac)2* + H* → Pt(acac)* + Hacac*", "note": "Its top is the highest of several saddles.", "rev-vdW-DF2": [0.18, -1.5, 0.9, 2.6], "r²SCAN+rVV10": [0.35, 1.47, -2.9, -0.3, 1.6], "optB88-vdW": [0.24, 1.39, -2.1, 0.4, 2.2], "RPBE": [-0.61, 1.58, -4.1, -1.2, 0.8], "bonds_at_the_saddle": "Pt–O 2.02 Å, O–H 1.28 Å", "log10_prefactor": 12.7}, {"step": "Pt(acac)2* → Pt(acac)2(g)", "rev-vdW-DF2": [2.47, 2.47, -5.4, -0.9, 2.2], "r²SCAN+rVV10": [3.2, 3.2, -13.3, -7.4, -3.3], "optB88-vdW": [2.62, 2.62, -7.1, -2.2, 1.1], "RPBE": [-0.64, 0.0, 13.0, 13.1, 13.1], "log10_prefactor": 20.8}], "HCOOH*": [{"step": "acac* + HCOOH* → Hacac* + HCOO*", "rev-vdW-DF2": [-0.4, 0.04, 12.5, 12.5, 12.4], "r²SCAN+rVV10": [-0.48, 0.06, 12.4, 12.3, 12.3], "optB88-vdW": [-0.39, 0.02, 12.8, 12.7, 12.6], "RPBE": [-0.18, 0.14, 11.5, 11.6, 11.7], "bonds_at_the_saddle": "O–H 1.24 Å, O–H 1.18 Å", "log10_prefactor": 12.8}, {"step": "HCOOH* → HCOOH(g)", "rev-vdW-DF2": [0.62, 0.62, 10.2, 11.2, 11.9], "r²SCAN+rVV10": [0.82, 0.82, 8.0, 9.4, 10.4], "optB88-vdW": [0.64, 0.64, 9.9, 11.0, 11.7], "RPBE": [-0.04, 0.0, 13.0, 13.1, 13.1], "log10_prefactor": 16.7}, {"step": "HCOOH* → HCOO* + H*", "rev-vdW-DF2": [-0.11, 0.52, 8.2, 8.9, 9.5], "r²SCAN+rVV10": [-0.3, 0.5, 8.4, 9.2, 9.7], "optB88-vdW": [-0.06, 0.52, 8.2, 9.0, 9.5], "RPBE": [0.12, 0.61, 7.3, 8.2, 8.9], "bonds_at_the_saddle": "O–H 1.70 Å", "log10_prefactor": 13.5}], "acac*": [{"step": "acac* + HCOOH* → Hacac* + HCOO*", "values": "as above"}, {"step": "acac* → CH3C(O)CHC(CH2)O* + H*", "rev-vdW-DF2": [-0.26, 0.74, 6.9, 8.1, 8.9], "r²SCAN+rVV10": [-0.45, 0.66, 7.8, 8.8, 9.5], "optB88-vdW": [-0.17, 0.82, 6.1, 7.4, 8.3], "RPBE": [-0.11, 0.92, 5.0, 6.5, 7.5], "bonds_at_the_saddle": "C–H 1.43 Å", "log10_prefactor": 14.5}]}, "the_precursor_alone": {"about": "One dose and purge of the precursor on the clean face at 400 °C, in rev-vdW-DF2's simulation.", "gases_given_off_less_taken_up_per_nm2": {"H2(g)": 4.8, "CO(g)": 3.0, "Pt(acac)2(g)": -0.98, "Hacac(g)": 0.47, "C2H2(g)": 0.12}, "left_on_each_nm2": {"C*": 3.9, "C2*": 0.11}, "one_of_its_routes": "Pt(acac)2(g) → Pt(s) + 7/4 Hacac(g) + 1/2 CO(g) + 3/4 C*", "steps": [{"step": "Pt(acac)2(g) → Pt(acac)2*", "values": "as above"}, {"step": "Pt(acac)2* → Pt(CH3C(O)CHC(CH2)O)(acac)* + H*", "times": "1/4", "values": "as above"}, {"step": "Pt(CH3C(O)CHC(CH2)O)(acac)* → Pt(acac)* + CH3C(O)CHC(CH2)O*", "times": "1/4", "values": "as above"}, {"step": "Pt(acac)2* → Pt(acac)* + acac*", "times": "3/4", "values": "as above"}, {"step": "Pt(acac)* → Pt* + acac*", "rev-vdW-DF2": [0.57, 0.83, 4.2, 5.7, 6.7], "r²SCAN+rVV10": [0.36, 0.67, 5.9, 7.1, 7.9], "optB88-vdW": [0.7, 0.85, 3.9, 5.5, 6.5], "RPBE": [1.42, 1.49, -3.0, -0.4, 1.5], "bonds_at_the_saddle": "Pt–O 3.33 Å", "log10_prefactor": 12.9}, {"step": "CH3C(O)CHC(CH2)O* → CH2C(O)CHC(CH2)O* + H*", "times": "1/4", "values": "as above"}, {"step": "CH2C(O)CHC(CH2)O* → CH2C(O)CHC(CH)O* + H*", "times": "1/4", "values": "as above"}, {"step": "CH2C(O)CHC(CH)O* → CH2C(O)CHCO* + CH*", "times": "1/4", "values": "as above"}, {"step": "CH2C(O)CHCO* → CH2C(CH)O* + CO*", "times": "1/4", "values": "as above"}, {"step": "CH2C(CH)O* → CH2C(C)O* + H*", "times": "1/4", "values": "as above"}, {"step": "CH2C(C)O* → CH2CO* + C*", "times": "1/4", "values": "as above"}, {"step": "CH2CO* → CHCO* + H*", "times": "1/4", "values": "as above"}, {"step": "CHCO* → CO* + CH*", "times": "1/4", "values": "as above"}, {"step": "CO* → CO(g)", "times": "1/2", "values": "as above"}, {"step": "CH* → C* + H*", "times": "1/2", "values": "as above"}, {"step": "acac* + H* → Hacac*", "times": "7/4", "rev-vdW-DF2": [-0.29, 0.36, 10.2, 10.9, 11.4], "r²SCAN+rVV10": [-0.18, 0.54, 8.2, 9.3, 10.0], "optB88-vdW": [-0.33, 0.27, 11.2, 11.7, 12.0], "RPBE": [-0.3, 0.14, 12.5, 12.8, 13.0], "bonds_at_the_saddle": "O–H 1.31 Å", "log10_prefactor": 14.0}, {"step": "Hacac* → Hacac(g)", "times": "7/4", "rev-vdW-DF2": [1.22, 1.22, 6.8, 8.9, 10.4], "r²SCAN+rVV10": [1.67, 1.67, 2.0, 5.0, 7.0], "optB88-vdW": [1.22, 1.22, 6.8, 8.9, 10.4], "RPBE": [-0.52, 0.0, 13.0, 13.1, 13.1], "log10_prefactor": 19.6}, {"step": "Pt* → Pt(s)", "values": "as above"}]}, "by_thermodynamics": {"about": "Each reactant's most favourable overall reaction by itself or with the film, whatever its rate, among the calculated solids and this network's gases, by rev-vdW-DF2's free energy at 300 °C.", "Pt(acac)2": {"reaction": "Pt(acac)2(g) → Pt(s) + 9/2 C(s) + 2 CO2(g) + 7/2 CH4(g)", "electronic energy, and free energy at 200, 300 and 400 °C with each gas at 1 bar, in eV": {"rev-vdW-DF2": [-3.86, -6.95, -7.52, -8.09], "r²SCAN+rVV10": [-3.88, -6.97, -7.55, -8.11], "optB88-vdW": [-3.83, -6.92, -7.5, -8.06], "RPBE": [-3.96, -7.05, -7.63, -8.19]}, "agreement": "The functionals agree on the sign at 300 °C, where they differ by up to 0.13 eV, or 2% of its mean size."}, "HCOOH": {"reaction": "HCOOH(g) → 3/4 CO2(g) + 1/4 CH4(g) + 1/2 H2O(g)", "electronic energy, and free energy at 200, 300 and 400 °C with each gas at 1 bar, in eV": {"rev-vdW-DF2": [-0.48, -0.78, -0.84, -0.9], "r²SCAN+rVV10": [-0.51, -0.81, -0.87, -0.93], "optB88-vdW": [-0.5, -0.8, -0.86, -0.92], "RPBE": [-0.62, -0.92, -0.98, -1.04]}, "agreement": "The functionals agree on the sign at 300 °C, where they differ by up to 0.14 eV, or 16% of its mean size."}}, "decomposition_in_the_gas": {"method": "Single points in Gaussian bases in our DFT code, on PBE0-D3(BJ) structures, for the single steps that a search with the learned potential OrbMol-v2 found likeliest. Saddles have transition-state theory's rates, and bonds that break without one a ceiling, from rejoining at every collision. The rates are for 10 Pa of the vapour in 100 Pa of N2, and are forward ones alone, so less is lost where the products rejoin. Surfaces, chains and routes of several steps aren't counted, and can be far faster. Against 5 measured rates of silanes' and aluminium alkyls' eliminations at high pressure, the rates were off by a mean factor of 18.1 in ωB97M-V, 19.8 in PBE0-D3(BJ) and 86.0 in r²SCAN-D4. As free-energy barriers, in ωB97M-V, 8 differences between them of over 0.2 eV (0.68 on average) were 29% off, and 100% had the right sign. So ωB97M-V missed our pass mark (tenfold, with differences under 50% off and 85% right in sign). No transition metal's rate was checked, nor the slowing at low pressure. These rates aren't in the simulation.", "Pt(acac)2": {"fastest_at_400_°C": "Pt(acac)2 → Pt(acac)(CH3) + CH3C(O)CHCO", "log10 of a ceiling on the calculated channels' forward rate per second at 200, 300 and 400 °C": {"ωB97M-V": [-11.1, -5.2, -1.1], "PBE0-D3(BJ)": [-12.0, -6.0, -1.7], "r²SCAN-D4": [-11.6, -5.7, -1.6], "ωB97M(2)": [-12.4, -6.3, -2.0], "CCSD(T)": [-11.7, -5.7, -1.5]}}, "HCOOH": {"fastest_at_400_°C": "HCOOH → H2O + CO", "log10 of the calculated channels' forward rate per second at 200, 300 and 400 °C": {"ωB97M-V": [-18.4, -13.1, -9.4], "PBE0-D3(BJ)": [-18.0, -12.8, -9.1], "r²SCAN-D4": [-16.7, -11.7, -8.2], "ωB97M(2)": [-18.3, -13.0, -9.3], "CCSD(T)": [-18.4, -13.1, -9.3]}}}}, "simulated_growth": {"about": "Simulated every 25 °C. Growth is the metal's atoms a nm² in the last cycle, and counts from 0.15. It's unlimited, as in chemical vapour deposition, if it's over 30 or if a dose of the precursor by itself still deposits over a quarter as much after 200 to 1,900 s of it, on the shared steps, which lack any traps or routes that this cycle's add. That deposit may then still be changing, by tenfold or more. What one reactant deposits otherwise is named at about that share, and etching is a net loss of the metal. Such rates assume an endless supply of gas. Self-limited growth needn't be saturated, since the cycle may clear the residues that stop a reactant by itself. A window is where growth is self-limited, the metal's share of the deposit is within 9 at.% of the film's, the precursor doesn't go on depositing with its residues, and no foreign solid is named. One is named only if it's favoured at the end of every dose (in unlimited growth, of the precursor's), among the elements and the incomplete set of compounds, nearly all binary, that were calculated. The face also has to hold over one atom a nm² of each of its foreign elements, even if only in whole ligands, so a solid may be favoured within a window too. Of several, the one that gains most for each of its atoms is named, though another may be more stable. Where the cycles swing, and no solid passes that test in all of them, one that passes it in over half of them is named. All four functionals put every checked deposition from a halide, a carbonyl or RuO4 too far uphill, by about half of its enthalpy's mean size, so a lack of growth, or etching, may be false even where they agree.", "doubt": "The precursor's carbon has no sink in the model's main runs, so any that stays shuts the face, and limits the growth by assumption. A lack of deposition by the precursor alone, or a window's upper end, is therefore no sign that it's stable. In the other limit, if its carbon can also become graphite with no barrier, which may be too easy, the precursor alone first goes on depositing at 175 °C in rev-vdW-DF2. Only bare C atoms and chains become graphite, so any other fragments can jam the face, and delay that by over 100 K. Growth counts as self-limited at 325 to 350 °C in optB88-vdW, though it's unlimited at a lower temperature. Only thresholds tell the two apart, so it may still rise in step with the dose. At 300 °C in rev-vdW-DF2 the cycles don't settle, but swing, and their mean is given. Such swings need the model's uniform layer, and may not be real.", "rev-vdW-DF2": {"outcomes": {"50 to 275 °C": "no growth of Pt, with solid C favoured", "300 to 325 °C": "self-limited growth, with solid C favoured", "350 to 650 °C": "self-limited growth"}, "°C": [100, 150, 200, 250, 300, 350, 400], "Pt in a cycle": [0, 0, 0, 0.013, 0.16, 1.3, 0.98], "Pt from the precursor alone, with no sink for its carbon": [0, 0, 0, 0, 0, 0.0062, 0.0076], "Pt from the precursor alone, if its residues can form solids, and its carbon graphite, with no barrier": [0, 0.097, 10, 140, 1400, 9400, 38000], "where_the_layer_swings_from_cycle_to_cycle_so_that_the_last_ones'_mean_is_given": "300 °C", "C left in broken ligands by its first dose": [14, 10, 8.2, 9.2, 8.1, 5.5, 4.2], "at_275_°C_where_the_cycles_give_no_growth": {"left_on_each_nm2": {"CH2C*": 3.3, "C*": 0.85, "CH*": 0.42, "CHC*": 0.14}, "most_limiting_step": "CH2CH* + H* → C2H4*, in the dose and purge of HCOOH. Its barrier on the bare face is 0.66 eV. Made ten times faster both ways, it raises the growth a few cycles later from 0.038 to 0.14, the most of 32 tried that pile up no residue. Over the last 20 of 200 more cycles the mean growth is 0.13 with that haste, and 0.038 without."}}, "r²SCAN+rVV10": {"outcomes": {"50 to 200 °C": "no growth of Pt, with solid C favoured", "225 to 375 °C": "self-limited growth, with solid C favoured", "400 to 650 °C": "self-limited growth"}, "°C": [100, 150, 200, 250, 300, 350, 400], "Pt in a cycle": [0, 0, 0.061, 0.3, 0.72, 1.6, 1.5], "Pt from the precursor alone, with no sink for its carbon": [0, 0, 0, 0, 0, 0.046, 0.16], "Pt from the precursor alone, if its residues can form solids, and its carbon graphite, with no barrier": [0, 0.28, 4.6, 66, 580, 3700, 17000], "C left in broken ligands by its first dose": [14, 14, 8.9, 11, 11, 9.6, 6.6], "at_200_°C_where_the_cycles_give_no_growth": {"left_on_each_nm2": {"CH2C*": 4.4, "CCO*": 1.1, "CH*": 0.15, "H*": 0.051}, "most_limiting_step": "HCOO* → CO2* + H*, in the dose and purge of HCOOH. Its barrier on the bare face is 1.06 eV. Made ten times faster both ways, it raises the growth a few cycles later from 0.061 to 0.096, the most of 29 tried that pile up no residue. Over the last 20 of 200 more cycles the mean growth is 0.093 with that haste, and 0.061 without."}}, "optB88-vdW": {"outcomes": {"50 to 275 °C": "no growth of Pt, with solid C favoured", "300 °C": "unlimited growth, with solid C favoured", "325 °C": "self-limited growth, with solid C favoured", "350 °C": "self-limited growth", "375 to 650 °C": "unlimited growth, with solid C favoured"}, "°C": [100, 150, 200, 250, 300, 350, 400], "Pt in a cycle": [0, 0, 0, 0.012, 0.16, 4.0, 3.7], "Pt from the precursor alone, with no sink for its carbon": [0, 0.0085, 0, 0, 0.048, 0.55, 1.2], "Pt from the precursor alone, if its residues can form solids, and its carbon graphite, with no barrier": [0, 0.018, 0.24, 39, 320, 6200, 60000], "C left in broken ligands by its first dose": [15, 14, 8.6, 9.8, 9.4, 6.2, 4.0], "at_275_°C_where_the_cycles_give_no_growth": {"left_on_each_nm2": {"CH2C*": 4.5, "C*": 0.28, "CH*": 0.11, "CHC*": 0.094}, "most_limiting_step": "CH2CH* + H* → C2H4*, in the dose and purge of HCOOH. Its barrier on the bare face is 0.66 eV. Made ten times faster both ways, it raises the growth a few cycles later from 0.041 to 0.24, the most of 36 tried that pile up no residue. Over the last 20 of 200 more cycles the mean growth is 0.24 with that haste, and 0.041 without."}}, "RPBE": {"outcomes": {"50 to 650 °C": "no growth of Pt"}, "°C": [100, 150, 200, 250, 300, 350, 400], "Pt in a cycle": [0, 0, 0, 0, 0, 0, 0], "Pt from the precursor alone, with no sink for its carbon": [0, 0, 0, 0, 0, 0, 0], "Pt from the precursor alone, if its residues can form solids, and its carbon graphite, with no barrier": [0, 0, 0, 0, 0, 0, 0], "C left in broken ligands by its first dose": [0, 0, 0, 0, 0, 0, 0], "at_400_°C_where_the_cycles_give_no_growth": {"left_on_each_nm2": {}}}, "rev-vdW-DF2, if every adsorbate crowds every other": {"50 to 275 °C": "no growth of Pt, with solid C favoured", "300 to 325 °C": "self-limited growth, with solid C favoured", "350 to 650 °C": "self-limited growth"}}, "one_simulated_cycle": {"about": "Cycle 4 of rev-vdW-DF2's simulation at 375 °C, on each nm². Only the largest amounts are given.", "doses": [{"dose": "Pt(acac)2", "gases_given_off_less_taken_up": {"H2(g)": 5.3, "CO(g)": 3.4, "Pt(acac)2(g)": -1.1, "Hacac(g)": 0.51, "C2H2(g)": 0.3}, "left_after_its_purge": {"C*": 3.8, "CHC*": 0.14, "C2*": 0.14, "CH*": 0.066, "CH2C*": 0.051}}, {"dose": "HCOOH", "gases_given_off_less_taken_up": {"HCOOH(g)": -24000, "H2(g)": 23000, "CO2(g)": 23000, "CO(g)": 1000, "H2O(g)": 990}, "left_after_its_purge": {}}]}, "simulated_window_up_to_400_°C": {"rev-vdW-DF2": "350 to 400 °C", "r²SCAN+rVV10": "400 °C", "optB88-vdW": "350 °C", "RPBE": "none", "agreement": "The functionals disagree on whether there is one.", "rev-vdW-DF2, if every adsorbate crowds every other": "350 to 400 °C", "rev-vdW-DF2, if the steps whose tops weren't found have no barrier": "350 to 400 °C", "what the precursor's own deposition leaves of each window if its carbon can also become graphite with no barrier": {"rev-vdW-DF2": "none", "r²SCAN+rVV10": "none", "optB88-vdW": "none"}, "caveat": "Within rev-vdW-DF2's window, a long dose of the precursor by itself favours solid C. It might go on decomposing on that solid, which the model can't show, so a real window may end far lower.", "solids_within_a_cycle": "At 375 °C rev-vdW-DF2 favours solid C after Pt(acac)2, by 1.14 eV an atom. The model keeps such atoms on top, for another dose to remove, so a real film may be less pure, or that solid.", "self-limited growth, without the window's other conditions": {"rev-vdW-DF2": "300 to 400 °C", "r²SCAN+rVV10": "225 to 400 °C", "optB88-vdW": "325 to 350 °C", "RPBE": "none"}}}